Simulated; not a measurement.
{"step": "Rh(Me-amd)(CO)2* → Rh(Me-amd)(CO)* + CO*", "covered_by": "Si*, 16 in the cell, or 10.2 a nm²", "abbreviations": {"Me-amd": "N,N'-dimethylacetamidinate, C4H9N2"}, "face": "Rh(111)", "about": "Part of a network of reactions for the thermal atomic layer deposition of Rh on itself. The slab was cut from the crystal at rev-vdW-DF2's lattice (a = 3.811 Å), and is 6.6 Å thick, with its lowest 50% of atoms held. In rev-vdW-DF2's tests of this slab with Cl, CO and an adatom, a finer k-mesh than the energies' moved an energy of adsorption by up to 0.01 eV (0.6%), a wider cell (where the site was the same) by 0.04 eV (2.1%), and more held layers by 0.06 eV (3.0%), where the percentages are of those energies' mean size. The clean slab has no moment in rev-vdW-DF2, but r²SCAN+rVV10 has a magnetic state that is 3 meV an atom lower, which isn't used.", "method": "Plane-wave PAW DFT in our DFT code. rev-vdW-DF2 made the structures and vibrations, from starts that learned potentials proposed, and r²SCAN+rVV10, optB88-vdW and RPBE are single points on those structures. optB88-vdW is close kin to rev-vdW-DF2, so their agreement shows little. RPBE has no dispersion, so it binds large fragments too weakly, to the slab and to each other. A star marks what is adsorbed. Energies are electronic, with no zero-point energy unless they say so. PET-MAD ran with D3 dispersion. The slab is Rh100, with its lowest 50 atoms held, in a cell of 1.57 nm² by 27.5 Å, with a dipole correction. Its k-mesh is 2×2 shifted for structures and 3×3 for energies, which are extrapolated from a Gaussian smearing of 0.2 eV. Each energy had a search for lower electronic states. rev-vdW-DF2's also tested for a magnet, and the other methods have spin only where it found one. In a bond or a structure the slab's atoms are marked (s) and the layer's (l), and z is from the slab's highest atom under the layer alone. Atoms count as bonded within 1.22 times the sum of their covalent radii plus 0.1 Å, and hollows of different stacking aren't told apart. Wavenumbers are with the slab held still, so by the reduced mass the stretch of a bond to one of its atoms is too low, by up to about half where that atom is much the lighter. The layer is held still too, so the stretch of a heavy atom's bond to one of its light atoms can be several times too low. The layer serves as the surface. Its atoms stay near their places in the lowest arrangement found in which all touch the slab, and none of the slab's moves by over about 1.8 Å. Each energy is taken against that layer alone. Whatever the equation names is added to the whole layer. Whether such a layer would form, or last at a process's temperature, isn't tested here. Each reactant and product is at its lowest found, in a cell of its own with the whole layer.", "the_layer_alone_in_rev-vdW-DF2": {"copies_by_their_bonds": {"Si to 3 Rh": 16}, "contacts_of_bonding_length_between_copies": {"Si–Si": 19}}, "search": "The learned potential PET-MAD began 18 scans and 40 guesses with the bonds half made, and refined the lowest. DFT tried 3 of its lowest paths, and a lower one may exist. Moves between sites are taken to be faster than the step.", "known_errors": ["Against 15 barriers of small molecules on Ru, Rh, Ir and NiAl, derived from measurements (three are those of functionals that match molecular beams, one of them RPBE), the mean absolute error was 0.41 eV (46% of the mean size) in rev-vdW-DF2, 0.50 (55%) in r²SCAN+rVV10, 0.35 (39%) in optB88-vdW and 0.16 (18%) in RPBE. On average rev-vdW-DF2 put the 7 from the gas 0.56 eV (77%) too low, the 5 splittings on the surface 0.29 eV (31%) too low and the 3 recombinations 0.28 eV (22%) too high. In rev-vdW-DF2, 29 differences between them of over 0.2 eV (0.87 on average) were 58% off, and 86% had the right sign. So rev-vdW-DF2 missed our pass mark (0.2 eV and 25%, with differences under 50% off and 85% right in sign). RPBE met it. Trends between faces are barely tested. No measured case had a halogen, a precursor or a large ligand, or was on Mo or a silicide.", "In all 26 whole reactions that were checked against tabulated enthalpies (of metal halides, carbonyls and RuO₄), all four methods put the way from the gaseous precursor to the film too far uphill, by a mean 1.6 to 1.9 eV a molecule (47% to 57% of the mean size). Their spread doesn't show this error, and how it's shared among the steps is unknown.", "That check is of clean faces. Among spectators only two values were checked, water's binding among O on Ru and CO's barrier to burning among O on Rh (with 0.44 of a layer, against the measured 0.5), and the mean absolute error was 0.18 eV (20% of the mean size) in rev-vdW-DF2, 0.33 (37%) in r²SCAN+rVV10, 0.18 (21%) in optB88-vdW and 0.27 (30%) in RPBE. These are too few for a pass.", "A lower arrangement may exist. A fragment that is no step's reactant has seldom had such a start.", "Of 161 random states and tops on covered faces, a search twice as long from another seed found one lower by over 0.1 eV for 29 (18%), by 1.12 eV at most, and only a higher one for 25. It found one for 1 of the 2 that had none.", "In 14 random cases with no spin in the narrower cells, VASP's r²SCAN+rVV10 gave the saddles' heights over their two ends within 0.008 eV of this program's on average (1.0% of their mean size), and 0.04 eV at worst."], "outcome": "The top is a saddle that was converged on DFT's forces, with a negative curvature along its mode. DFT relaxations from its two sides gave the structures before and after it. Those could stop at 0.05 eV/Å, so either may be a shelf and no true minimum.", "top_above_the_reactants_eV": {"covered": {"rev-vdW-DF2": 0.95, "r²SCAN+rVV10": 0.94, "optB88-vdW": 0.95, "RPBE": 0.91, "range": "0.04 eV, 4% of their mean size (0.01 eV without RPBE)"}}, "top_above_the_free_molecule_eV": {"covered": {"rev-vdW-DF2": -2.51, "r²SCAN+rVV10": -3.23, "optB88-vdW": -2.52, "RPBE": -0.86, "range": "2.37 eV, 104% of their mean size (0.72 eV without RPBE)", "signs": "agree"}, "clean": {"rev-vdW-DF2": -3.36, "r²SCAN+rVV10": -3.95, "optB88-vdW": -3.3, "RPBE": -0.58}}, "rise_of_the_top_from_the_clean_face_eV": {"rev-vdW-DF2": 0.85, "r²SCAN+rVV10": 0.72, "optB88-vdW": 0.77, "RPBE": -0.28, "range": "1.13 eV, 173% of their mean size (0.13 eV without RPBE)", "signs": "differ, but only by RPBE's"}, "rates": {"about": "By transition-state theory, at kT/h over the highest in free energy of the top and the two sides, with no tunnelling, diffusion or count of equivalent paths. Where two fragments meet, a constant is per site, and is to be multiplied by both coverages. The adsorbate's atoms vibrate harmonically on a rigid slab, with imaginary modes and those under 50 cm⁻¹ raised to that, which understates the entropy of what is loosely bound. They leave out the layer's own vibrations and the entropy of its arrangements. The products apart have no energy here, so no rise to them is counted.", "°C": [200, 300, 400], "forward": {"rev-vdW-DF2_zero_point_change_to_the_top_eV": -0.03, "rev-vdW-DF2_prefactor_over_the_top_at_300_°C_per_s": "3.4e+12", "log10_rate_constant_per_s": {"rev-vdW-DF2": [2.7, 4.4, 5.6], "r²SCAN+rVV10": [2.8, 4.5, 5.7], "optB88-vdW": [2.7, 4.4, 5.7], "RPBE": [3.1, 4.8, 5.9], "range": [0.4, 0.4, 0.3], "range_without_RPBE": [0.1, 0.1, 0.1]}}, "from_the_gas": {"about": "Of an ideal gas that is trapped at every collision, and then either leaves or takes this step, on 15 sites a nm².", "collisions_per_site_and_s_at_10_Pa": [5200.0, 4700.0, 4300.0], "log10_chance_per_collision": {"rev-vdW-DF2": [0.0, 0.0, 0.0], "r²SCAN+rVV10": [0.0, 0.0, 0.0], "optB88-vdW": [0.0, 0.0, 0.0], "RPBE": [0.0, -0.2, -0.7], "range": [0.0, 0.2, 0.7], "range_without_RPBE": [0.0, 0.0, 0.0]}}}, "in_rev-vdW-DF2": {"apart": {"Rh(Me-amd)(CO)2*": "Rh to 3 Si; N to 1 Si"}, "along_the_path": {"before": {"eV_against_the_top_on_the_structures_mesh": -0.49, "parting_Rh1–C19_Å": 2.09, "bonded": "Rh to 1 Rh and 3 Si; N to 1 Si; C to 1 Si"}, "top": {"eV_against_the_top_on_the_structures_mesh": 0.0, "parting_Rh1–C19_Å": 2.83, "bonded": "Rh to 1 Rh and 3 Si; N to 1 Si; C to 1 Si"}, "after": {"eV_against_the_top_on_the_structures_mesh": -0.48, "parting_Rh1–C19_Å": 3.62, "bonded": "Rh to 1 Rh and 3 Si; N to 1 Si; C to 2 Si"}}, "at_the_top": {"bonds_to_the_slab_Å": {"Rh1–Si(l)": [2.3, 2.42, 2.64], "Rh1–Rh(s)": [3.03], "N6–Si(l)": [1.78], "C19–Si(l)": [1.83]}, "own_bonds_Å": {"C2–N6": 1.47, "N6–C7": 1.39, "C7–C8": 1.51, "Rh1–N12": 2.25, "C7–N12": 1.3, "N12–C13": 1.47, "Rh1–C17": 1.86, "C17–O18": 1.16, "C19–O20": 1.17}, "bader_charge_e": -1.62, "bader_charges_e": {"Rh1": -0.16, "C2": 0.31, "N6": -1.45, "C7": 1.02, "C8": 0.01, "N12": -1.11, "C13": 0.32, "C17": 0.96, "O18": -1.11, "C19": 0.4, "O20": -1.05}, "work_function_eV": {"the_layer_alone": 5.13, "with_it": 4.28}, "wavenumbers_cm-1": "107i 36 47 56 66 82 93 102 122 130 140 155 175 184 198 209 233 288 294 322 378 394 397 415 431 478 512 554 648 821 967 998 1021 1070 1089 1100 1117 1141 1296 1350 1382 1405 1413 1423 1428 1432 1443 1459 1578 1869 1982 2902 2920 2947 2967 2976 3002 3019 3051 3064", "structure_Å": "Rh1 0.00 0.00 2.97; C2 2.85 -3.49 4.30; H3 2.76 -3.35 5.39; H4 2.13 -4.27 4.01; H5 3.86 -3.84 4.06; N6 2.50 -2.23 3.61; C7 2.69 -1.07 4.34; C8 3.85 -1.02 5.31; H9 3.50 -0.97 6.36; H10 4.51 -1.88 5.20; H11 4.44 -0.11 5.12; N12 1.91 -0.05 4.15; C13 2.16 1.15 4.95; H14 2.02 0.94 6.02; H15 1.47 1.94 4.65; H16 3.19 1.54 4.81; C17 -0.96 0.57 4.45; O18 -1.58 0.94 5.35; C19 -1.08 -2.57 3.48; O20 -1.15 -2.97 4.58; Rh(s) 0.88 -1.21 0.32; Si(l) -0.76 -2.20 1.72; Si(l) 0.93 1.87 1.74; Si(l) -1.88 0.27 1.67; Si(l) 2.32 -2.11 1.85"}}, "notes": ["Rh(Me-amd)(CO)2* is bound differently on the clean face (Rh to 3 Rh; N to 1 Rh; C to 3 Rh; C to 1 Rh), so the two faces' values are of unlike states.", "The two faces' tops are bound in unlike ways, so their difference includes a change of path."], "doubts": ["Some of these results are doubtful; see the notes after them."], "notes_on_the_results": {"doubts": ["Rh(Me-amd)(CO)2* moves an atom of the slab or the layer by 1.33 Å, so it doesn't simply lie on the face as that was cut.", "Rh(Me-amd)(CO)2* on the clean face has a ligand that touches its Rh only by another atom than the usual C, which is 2.60 Å away."]}, "run_times": ["a search for a fragment's layers with the learned potential PET-MAD (133 atoms): 6,800 s on 16 vCPUs (Intel Xeon).", "anneals by molecular dynamics, and relaxations with a learned potential, and not DFT (116 atoms): 136 s on one shared H100.", "relaxations with a learned potential, and not DFT (116 atoms): 2 s on one shared H100.", "rev-vdW-DF2 relaxation of a slab in our DFT code, 4 runs (116 atoms): 105 to 143 s each on 16 vCPUs (AMD EPYC, Intel Xeon).", "rev-vdW-DF2 single point on a slab in our DFT code, with a search for lower electronic states, 3 runs (116 atoms): 72 to 1,750 s each on 16 vCPUs (AMD EPYC, Intel Xeon).", "a search for a fragment's poses with the learned potential PET-MAD (136 atoms): 2,853 s on 16 vCPUs (Intel Xeon).", "a search for a step's saddles with the learned potential PET-MAD (136 atoms): 4,399 s on 16 vCPUs (AMD EPYC).", "rev-vdW-DF2 search for a saddle and its ends in our DFT code, with the learned potential PET-MAD choosing the steps (136 atoms): 4,889 s on 16 vCPUs (Intel Xeon).", "r²SCAN+rVV10 single point on a slab in our DFT code, with a search for lower electronic states, 2 runs (116 to 136 atoms): 1,183 to 1,483 s each on 16 vCPUs (Intel Xeon).", "optB88-vdW single point on a slab in our DFT code, with a search for lower electronic states, 2 runs (116 to 136 atoms): 141 to 175 s each on 16 vCPUs (AMD EPYC, Intel Xeon).", "RPBE single point on a slab in our DFT code, with a search for lower electronic states, 2 runs (116 to 136 atoms): 134 to 378 s each on 16 vCPUs (AMD EPYC, Intel Xeon).", "a run of our DFT code that needed more memory (136 atoms): 640 s on 16 vCPUs (Intel Xeon).", "rev-vdW-DF2 single point on a slab in our DFT code, with a search for lower electronic states (136 atoms): 463 s on 32 vCPUs (AMD EPYC).", "rev-vdW-DF2 force constants of an adsorbate by finite differences in our DFT code, 4 runs (136 atoms): 1,729 to 4,398 s each on 16 vCPUs (AMD EPYC, Intel Xeon)."]}